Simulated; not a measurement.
{"formula": "La2MgAg4Sn3", "space_group": "P-4m2", "property": "plasma frequency and Fermi velocity", "method": {"name": "r²SCAN", "program": "The DFT code and BoltzTraP2 26.3.1", "known_error": "In our tests on 28 metals, its plasma frequencies missed the measured ones by 13% in the median and were mostly too high, most of all in the magnets Fe and FeSn, at 1.7 and 2.6 times the measured."}, "notes": ["BoltzTraP2 interpolated the bands from 93 irreducible k-points. The sums over the Fermi surface are at 300 K, without spin–orbit coupling. The plasma frequency is Drude's, unscreened. All electrons are taken to have one mean free path λ, which isn't calculated. Correlations that make electrons heavier are left out."], "structure": {"cell": {"a": 4.533, "c": 11.786}, "sites": [["La", "2g", 0, 0.5, 0.2621], ["Mg", "1a", 0, 0, 0], ["Ag", "1c", 0.5, 0.5, 0.5], ["Ag", "1d", 0, 0, 0.5], ["Ag", "2g", 0, 0.5, 0.8641], ["Sn", "1b", 0.5, 0.5, 0], ["Sn", "2g", 0, 0.5, 0.6381]], "relaxed_in": "r²SCAN", "starting_structure": "a calculated one from the Alexandria database"}, "values": {"plasma_frequency_eV": 3.61, "rms_fermi_velocity_1e5_m_per_s": 5.79, "resistivity_times_mean_free_path_1e-16_ohm_m2": 22.6, "lowest_plasma_frequency_eV": 3.09, "highest_plasma_frequency_eV": 3.85, "resistivity_times_mean_free_path_along_best_axis_1e-16_ohm_m2": 19.6, "resistivity_times_mean_free_path_along_worst_axis_1e-16_ohm_m2": 32.6}, "ground_state": {"method": "r²SCAN", "program": "dft", "energy_above_hull_meV_per_atom": 51, "magnetic_order": "none"}, "notes_on_the_results": {"notes": ["The plasma frequency is 3.85 eV in the ab plane and 3.09 along c, with a root mean square of 3.61. On their own k-mesh, these sums have 0.36 states per eV and atom at the Fermi level.", "The resistivity times λ is 19.6 × 10⁻¹⁶ Ω m² in the ab plane and 32.6 along c, with a harmonic mean of 22.6."]}, "run_times": {"this_property": ["r²SCAN single point with band energies (10 atoms, 196 k-points, bands at 42 k-points): 28 s on 4 vCPUs (AMD EPYC).", "r²SCAN single point with band energies, 2 runs (10 atoms, 196 k-points): 14 s (bands at 93 k-points) and 41 s (bands at 320 k-points) on 16 vCPUs (AMD EPYC).", "BoltzTraP2, band interpolation and Boltzmann transport, 2 runs (10 atoms, 5 bands): 4 s (42 irreducible k-points) and 4 s (93 irreducible k-points) on 4 vCPUs (AMD EPYC).", "Together these used 17 vCPU-minutes."]}}